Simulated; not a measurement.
{"formula": "NiGe", "space_group": "Pnma", "property": "phonon spectrum", "method": {"name": "harmonic phonons by finite displacements in r²SCAN", "program": "The DFT code for the forces and phonopy 4.13 for the interpolation, with our own scripts for the force constants and sums", "known_error": "In our tests on crystals that r²SCAN makes metals without moments, the entropy at 298 K was typically 2% from the measured one and at worst 13% too low (13 crystals), the highest optical frequency at Γ, without any longitudinal shift, typically 4% and at worst 14% (14), and the zone's boundary wasn't tested."}, "notes": ["The force constants are from frozen waves at 8 distinct wavevectors, on a superlattice that is at least 6 Å across.", "The electrons are smeared by 0.15 eV, which weakens any anomaly that comes from the Fermi surface.", "On a superlattice under 10 Å across the displacements may be off by 5% or more, since it has few of the long waves on which they rest.", "The sums over the modes are given whether or not the crystal survives to each temperature, and leave out anharmonicity, thermal expansion and the electrons' part.", "The k-points can move a metal's low modes far: in our tests a denser mesh raised one by half in one metal, and made a large imaginary one real in another.", "An instability that the Fermi surface causes between the calculated wavevectors could be missed, as could a weak one to a uniform strain.", "The Debye temperature is that of a Debye spectrum with the same mean frequency, and can lie far from the usual one, which rests on the sound waves.", "The dispersion's lines are in the reciprocal axes of the conventional cell, and run from Γ up to the wave that doubles the primitive cell. A point with * is interpolated, which is least sure for the lowest branches, and can make a real mode imaginary. On a superlattice under 10 Å across, a low mode with * can be off by half or more, as one was in our test of HfVGe.", "Wavevectors q are in the reciprocal axes of the conventional cell."], "values": {"has_imaginary_modes": false, "highest_frequency_cm-1": 284, "optical_frequencies_at_gamma_cm-1": [105, 142, 143, 155, 159, 161, 161, 168, 183, 199, 200, 202, 219, 224, 227, 238, 243, 260, 261, 278, 279], "frequencies_at_zone_boundary_cm-1": {"q = (0, 0, 1/2)": [75, 75, 96, 96, 126, 126, 156, 156, 158, 158, 177, 177, 192, 192, 208, 208, 236, 236, 242, 242, 261, 261, 283, 283], "q = (1/2, 0, 1/2)": [82, 82, 111, 111, 114, 114, 121, 121, 186, 186, 191, 191, 206, 206, 207, 207, 222, 222, 224, 224, 267, 267, 269, 269], "q = (1/2, 1/2, 0)": [99, 99, 99, 99, 140, 140, 140, 140, 173, 173, 173, 173, 194, 194, 194, 194, 243, 243, 243, 243, 268, 268, 268, 268], "q = (0, 1/2, 1/2)": [100, 100, 104, 104, 140, 140, 150, 150, 174, 174, 179, 179, 183, 183, 212, 212, 238, 238, 248, 248, 269, 269, 278, 278], "q = (1/2, 0, 0)": [102, 102, 103, 103, 128, 128, 128, 128, 151, 151, 174, 174, 201, 201, 218, 218, 220, 220, 228, 228, 266, 266, 269, 269], "q = (0, 1/2, 0)": [106, 106, 123, 123, 137, 137, 142, 142, 145, 145, 178, 178, 206, 206, 213, 213, 238, 238, 250, 250, 254, 254, 284, 284], "q = (1/2, 1/2, 1/2)": [110, 110, 110, 110, 132, 132, 132, 132, 158, 158, 158, 158, 204, 204, 204, 204, 250, 250, 250, 250, 264, 264, 264, 264]}, "dispersion_cm-1": {"(ζ, 0, 0)": {"ζ = 0": [0, 0, 0, 105, 142, 143, 155, 159, 161, 161, 168, 183, 199, 200, 202, 219, 224, 227, 238, 243, 260, 261, 278, 279], "ζ = 1/8*": [28, 29, 40, 107, 139, 141, 149, 151, 158, 164, 174, 188, 190, 204, 210, 215, 220, 227, 237, 242, 259, 262, 276, 279], "ζ = 1/4*": [55, 56, 79, 111, 133, 136, 137, 138, 149, 168, 181, 182, 198, 201, 211, 216, 217, 225, 232, 240, 259, 264, 273, 276], "ζ = 3/8*": [80, 81, 114, 119, 121, 122, 129, 135, 138, 171, 176, 179, 191, 209, 211, 220, 220, 221, 226, 235, 261, 267, 270, 272], "ζ = 1/2": [102, 102, 103, 103, 128, 128, 128, 128, 151, 151, 174, 174, 201, 201, 218, 218, 220, 220, 228, 228, 266, 266, 269, 269]}, "(0, ζ, 0)": {"ζ = 0": [0, 0, 0, 105, 142, 143, 155, 159, 161, 161, 168, 183, 199, 200, 202, 219, 224, 227, 238, 243, 260, 261, 278, 279], "ζ = 1/8*": [35, 44, 61, 113, 136, 144, 149, 156, 156, 162, 166, 181, 198, 199, 205, 223, 226, 233, 240, 242, 258, 261, 279, 280], "ζ = 1/4*": [67, 84, 110, 125, 126, 138, 145, 150, 152, 157, 165, 172, 196, 201, 213, 222, 237, 239, 242, 244, 255, 258, 281, 281], "ζ = 3/8*": [92, 115, 122, 124, 124, 131, 139, 148, 152, 158, 169, 173, 191, 207, 218, 223, 229, 241, 249, 252, 252, 254, 283, 283], "ζ = 1/2": [106, 106, 123, 123, 137, 137, 142, 142, 145, 145, 178, 178, 206, 206, 213, 213, 238, 238, 250, 250, 254, 254, 284, 284]}, "(0, 0, ζ)": {"ζ = 0": [0, 0, 0, 105, 142, 143, 155, 159, 161, 161, 168, 183, 199, 200, 202, 219, 224, 227, 238, 243, 260, 261, 278, 279], "ζ = 1/8*": [21, 26, 36, 103, 138, 146, 155, 157, 158, 161, 170, 184, 199, 199, 200, 220, 223, 229, 239, 243, 259, 263, 278, 280], "ζ = 1/4*": [41, 52, 69, 97, 130, 151, 153, 156, 159, 160, 167, 186, 193, 198, 200, 217, 225, 234, 240, 243, 258, 266, 279, 281], "ζ = 3/8*": [59, 75, 88, 97, 118, 142, 155, 157, 159, 160, 166, 186, 189, 195, 204, 212, 231, 238, 241, 243, 258, 264, 281, 283], "ζ = 1/2": [75, 75, 96, 96, 126, 126, 156, 156, 158, 158, 177, 177, 192, 192, 208, 208, 236, 236, 242, 242, 261, 261, 283, 283]}}, "density_of_states": {"bin_width_cm-1": 20, "percent_of_modes": [0, 0, 1, 2, 5, 8, 11, 11, 9, 9, 11, 9, 9, 14, 1]}, "mean_frequency_cm-1": 185, "mean_frequency_by_element_cm-1": {"Ni": 192, "Ge": 179}, "debye_temperature_of_the_mean_frequency_K": 355, "widest_gap_cm-1": 0, "zero_point_energy_meV_per_atom": 34.5, "vibrational_free_energy_meV_per_atom": {"50 K": 34, "100 K": 32, "200 K": 16, "298 K": -11, "600 K": -134, "1000 K": -357}, "vibrational_entropy_J_per_K_mol_atoms": {"50 K": 1.9, "100 K": 8.5, "200 K": 21.2, "298 K": 30.2, "600 K": 46.9, "1000 K": 59.5}, "isochoric_heat_capacity_J_per_K_mol_atoms": {"50 K": 5.1, "100 K": 14.4, "200 K": 21.3, "298 K": 23.2, "600 K": 24.5, "1000 K": 24.8}, "isochoric_specific_heat_at_298_K_J_per_g_K": 0.354, "mean_on_site_force_constant_N_per_m": {"Ni": 138, "Ge": 153}, "rms_displacement_along_one_axis_at_298_K_Å": {"Ni": 0.074, "Ge": 0.072}, "rms_displacement_along_one_axis_at_0_K_Å": {"Ni": 0.041, "Ge": 0.039}, "rms_displacement_by_axis_at_298_K_Å": {"Ni": {"a": 0.07, "b": 0.079, "c": 0.073}, "Ge": {"a": 0.072, "b": 0.07, "c": 0.074}}}, "structure": {"cell": {"a": 5.295, "b": 3.464, "c": 5.794}, "sites": [["Ni", "4c", 0.0053, 0.25, 0.1925], ["Ge", "4c", 0.1904, 0.25, 0.5869]], "relaxed_in": "r²SCAN", "starting_structure": "a measured one from the Crystallography Open Database"}, "ground_state": {"method": "r²SCAN", "program": "dft", "energy_above_hull_meV_per_atom": 0, "magnetic_order": "none"}, "notes_on_the_results": {"notes": ["The zone's boundary is listed only where a wave doubles the cell. The softest mode there has 56% of its kinetic energy on Ge and 44% on Ni, and moves the atoms mostly along b.", "The spectrum has no gap wider than 6 cm⁻¹."]}, "run_times": {"this_property": ["r²SCAN single point (8 atoms, 960 k-points): 15 s on 4 vCPUs (AMD EPYC).", "r²SCAN single point, 32 runs: from 28 s (8 atoms, 960 k-points) to 3.2 min (16 atoms, 480 k-points) on 16 vCPUs, summing to 52 min.", "phonopy, phonon spectrum and thermal properties from given force constants (8 atoms): 2 s on 4 vCPUs (AMD EPYC).", "phonopy, phonon density of states from given force constants (8 atoms): 2 s on 4 vCPUs (AMD EPYC).", "phonopy, phonon dispersion from given force constants (8 atoms): 1 s on 4 vCPUs (AMD EPYC).", "Together these used 14 vCPU-hours."]}}